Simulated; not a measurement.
{"formula": "La3CoWO6S3", "space_group": "P6_3/m", "property": "point defect", "of": {"defect": "N on O's site"}, "method": {"name": "HSE06 supercell at one k-point, with the atoms held where r²SCAN left them after a search in PBEsol, and corrected for its size", "program": "VASP 6.6.1, with our DFT code for the band gap and the permittivities, our DFT code for the step to the valence-band top, and pydefect 0.10.1 for the correction", "known_error": "Only two deep acceptors' levels were checked, which were 0.06 and 0.13 eV deeper than measured; it binds localised holes less deeply than our study in r²SCAN, by up to 2 eV in the widest gaps. Any check of this hybrid's levels against measurement, here or in the notes, used r²SCAN's step from the supercell's highest filled level to the valence-band top. None was repeated with the hybrid's own step, which is used here. That step is calculated in our DFT code, and is taken to be the same in VASP."}, "notes": ["Charges from +1 to −1 were calculated, in a supercell of 84 atoms whose images lie 10.9 Å apart. There, at one mean-value k-point, away from Γ, VASP relaxed nine defect structures with PBEsol, and then, with r²SCAN, the best at each charge that the defect held. A relaxation stops, often at its first step in the second functional, once it is predicted to gain under 4 meV more in the first or 8 meV in the second, and that gain is counted. One that runs out of steps may have up to 50 meV left. The size correction (after Kumagai and Oba) uses a static permittivity of 22 to 25 by axis.", "Only the nearest neighbours are listed, so longer bonds may be left out. The host's Co may turn high-spin beside a defect, which wasn't sought, so lower states may have been missed.", "HSE06 may make the gap of a non-magnetic compound of Co far too wide, as it does pyrite's by over 1 eV, so levels may lie nearer one edge or both than is given.", "The remaining notes are on the crystal's structure and ground state.", "The gap in r²SCAN is typically 20 to 30% too narrow, by our tests."], "caution": "Some of these results are doubtful; see the notes after them.", "values": {"host_band_gap_eV": 1.98, "stable_charges": [0, -1], "further_charges_may_be_stable": true, "transition_levels": [{"charges": "0/-1", "above_valence_band_eV": null, "below_conduction_band_eV": null}]}, "structure": {"cell": {"a": 9.385, "c": 5.539}, "sites": [["La", "6h", 0.4055, 0.09, 0.25], ["Co", "2b", 0, 0, 0], ["W", "2c", "1/3", "2/3", 0.25], ["O", "12i", 0.1626, 0.5265, 0.0259], ["S", "6h", 0.0441, 0.8318, 0.25]], "relaxed_in": "r²SCAN", "starting_structure": "a calculated one from the Alexandria database"}, "ground_state": {"method": "r²SCAN", "program": "our DFT code", "energy_above_hull_meV_per_atom": 0, "magnetic_order": "none"}, "notes_on_the_results": {"notes": ["VASP then ran HSE06 on two of the defect's structures and on the perfect cell, with the atoms held. Those are the states that were stable in r²SCAN or might become so, and the hybrid hasn't tested any other charge. The valence-band top is the perfect cell's highest level, moved by HSE06's own step from its k-point to the true top, and the gap of 2.0 eV is HSE06's by our DFT code. These values leave out spin–orbit coupling, which hardly changes the ground state's gap. The step from the perfect cell's highest filled level to the valence-band top is 0.11 eV, by two HSE06 runs in our DFT code on r²SCAN's structures: the perfect supercell at its one k-point, and the crystal's own cell on a k-mesh. Having only one k-point shifts that level, usually downwards through the exact exchange, and counting the step from it cancels that error.", "As the Fermi level rises through the gap, the defect's charge goes from 0 to −1. (0/−1) isn't settled: at a charge of 0, the study in r²SCAN, with self-interaction taken out, traps its hole, and the hybrid binds it less than that study does, and by under 0.6 eV if at all, on a structure from that study. It isn't known whether the defect can turn positive.", "Counting from the valence-band top, the study from r²SCAN's energies, in the same gap, has (0/−1) at 0.50 eV. That study's energy at a charge of 0 isn't plain r²SCAN's, whose self-interaction tends to spread a carrier. The trapped hole's energy is taken from its orbital, as calculated in the same structure without that carrier. That study's figures are by VASP.", "At a charge of −1, it has 1 W at 1.84 Å and 3 La at 2.46 to 2.65 Å, where O had 1 W at 1.93 Å and 3 La at 2.45 to 2.70 Å.", "In HSE06 some of the charge is in a band at a charge of 0, so that state is left out.", "With self-interaction taken out, the study in r²SCAN traps a hole 0.50 eV from the valence-band top, at a charge of 0. Methods can differ by half an eV or more on such a carrier, even on one structure.", "These further numbers aren't settled. A state at a charge of 0 isn't counted, since some of the charge is in a band. If it is counted, then by HSE06's own states, at 0 and −1, (0/−1) lies 0.01 eV above the valence-band top. The energy of so spread a hole depends on the cell. At its one k-point, the perfect crystal's highest filled level lies 0.11 eV below the valence-band top, and the hole gains up to 0.10 eV by exchange with itself.", "No starting structure put a second hole into the first one's distortion, so a state with two may lie lower than any here, which would deepen its level or add one."]}, "run_times": {"this_property": ["Our DFT code, HSE06 single point with band energies (28 atoms, 45 k-points, bands at 3 k-points): 6.4 min on 16 vCPUs (AMD EPYC).", "Our DFT code, r²SCAN single point with band energies (28 atoms, 54 k-points, bands at 4 k-points): 25 s on 4 vCPUs (AMD EPYC).", "Our DFT code, r²SCAN DFPT Γ-point phonons, permittivity and Born charges with their ground state (28 atoms, 96 k-points, further k-points of its own for the field's response): 2.5 min on 16 vCPUs (AMD EPYC).", "pydefect, finite-size charge corrections, 17 runs: 2 to 4 s each on 4 vCPUs, summing to 43 s.", "Our DFT code, HSE06 single point of the perfect supercell for the step to the valence-band top (84 atoms, 1 k-point): 2.3 min on 16 vCPUs (Intel Xeon).", "Our DFT code, HSE06 single point with band edges for the step to the valence-band top (28 atoms, 45 k-points): 31 s on 16 vCPUs (Intel Xeon).", "Its runs, timed or not, include those on the perfect crystal, and the semilocal search for the defect's structures."]}}